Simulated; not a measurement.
{"formula": "Ba2Ag2ZnO2Se2", "space_group": "Cmce", "property": "band gap under pressure", "method": {"name": "r²SCAN, from cells of slightly less and more volume with the shape and atoms relaxed, at 0 K", "program": "dft", "known_error": "In our tests of r²SCAN on nine mostly stiff crystals without moments, the gap's dE/d ln V was on average 1.0 eV from the measured one and its dE/dP 7 meV per GPa, though a soft crystal's error per GPa can be many times that."}, "notes": ["The remaining notes are on the crystal's structure and ground state.", "r²SCAN puts Cu's and Ag's filled d levels too high, so such a compound's gap is typically 0.6 to 1.1 eV too narrow, and can close."], "structure": {"cell": {"a": 20.159, "b": 6.063, "c": 6.063}, "sites": [["Ag", "8e", 0.25, 0.2476, 0.25], ["Ba", "8d", 0.4131, 0, 0], ["Zn", "4a", 0, 0, 0], ["O", "8f", 0, 0.2156, 0.2156], ["Se", "8d", 0.163, 0, 0]], "relaxed_in": "r²SCAN", "starting_structure": "a calculated one from the Materials Project"}, "values": {"gap_slope_with_pressure_meV_per_GPa": 31.7, "gap_slope_with_log_volume_eV": -1.75, "least_direct_gap_slope_with_log_volume_eV": -1.75, "hydrostatic_bulk_modulus_GPa": 55.4}, "ground_state": {"method": "r²SCAN", "program": "dft", "energy_above_hull_meV_per_atom": 21, "band_gap_eV": 1.53, "magnetic_order": "none"}, "notes_on_the_results": {"notes": ["With 2% less and more volume (steps of 0.02 in ln V), and the shape and atoms relaxed, the pressure changes by +1.16 and −1.06 GPa, which is a bulk modulus of 55.4 GPa. Each 1% of volume changes a by 0.49%, b by 0.26% and c by 0.26%.", "The r²SCAN gap changes by +33 meV when squeezed and by −37 meV when stretched, so dE/d ln V is −1.75 eV and dE/dP is 31.7 meV per GPa.", "The gap stays direct, so the least direct gap has nearly the same slope."]}, "run_times": {"this_property": ["r²SCAN relaxation in a fixed cell, 6 runs (18 atoms, 100 k-points): from 10 s (1 step) to 33 s (4 steps) on 16 vCPUs, summing to 2.2 min.", "r²SCAN single point with band energies, 3 runs (18 atoms, 36 k-points, bands at 52 k-points): 10 to 17 s each on 16 vCPUs (Intel Xeon), summing to 38 s.", "Together these used 45 vCPU-minutes."]}}